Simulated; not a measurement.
{"formula": "SrLaPd4In2", "space_group": "P-6m2", "property": "surface energy and work function", "of": {"face": "(0 0 0 1)", "termination": "half a plane of Sr, with Pd at 1.93 Å beneath it as cut"}, "method": {"name": "r²SCAN on a slab", "program": "dft", "known_error": "In our r²SCAN tests, work functions were 0.2 eV too low on average and up to 0.7 (37 faces of 16 crystals), and five elements' mean surface energies within 21% of measurement; compounds' are untested."}, "notes": ["The surface stress is rough: in our test on one face of a metal, it went from 0.8 to 1.9 N/m with the mesh and the thickness.", "The cut leaves half of one plane on each side, and a face that ends in a whole plane can have very different values.", "The cut breaks 21.5 Sr–Pd (3.22 to 3.30 Å) and 16.1 Sr–In (3.65 Å) bonds per nm², for the two new faces together.", "The slab is bare and stoichiometric. A learned potential (PET-OMat) chose its cut and starting positions, from which r²SCAN relaxed it. A reconstruction may have been missed, and no other thickness was tried."], "values": {"surface_energy_J_per_m2": 0.87, "work_function_eV": 2.19, "tensile_surface_stress_averaged_over_directions_N_per_m": 0.3, "outer_atoms_move_out_from_slab_middle_A": {"Sr": -0.25}}, "structure": {"cell": {"a": 4.639, "c": 9.778}, "sites": [["Sr", "1a", 0, 0, 0], ["La", "1d", "1/3", "2/3", 0.5], ["Pd", "2g", 0, 0, 0.3288], ["Pd", "2h", "1/3", "2/3", 0.1974], ["In", "2i", "2/3", "1/3", 0.2536]], "relaxed_in": "r²SCAN", "starting_structure": "a calculated one from the Open Quantum Materials Database", "slab": {"atoms": 32, "thickness_A": 19.6, "surface_cell": {"a": 4.64, "b": 8.04, "gamma": 90.0}}}, "ground_state": {"method": "r²SCAN", "program": "dft", "energy_above_hull_meV_per_atom": 14, "magnetic_order": "none"}, "notes_on_the_results": {"notes": ["Another cut of this face gives 0.79 J/m², as the mean of its two sides."]}, "run_times": {"this_property": ["The learned potential PET-OMat, first guess at the structure, which DFT may not use (8 atoms): 8 s on 4 vCPUs (Intel Xeon).", "The learned potential PET-OMat, screening and relaxations of candidate slabs, 3 runs (at most 112 atoms): from 48 s (1 face) to 2.4 min (12 faces) on 16 vCPUs, summing to 4.0 min.", "r²SCAN relaxation in a fixed cell, 6 runs (cell with vacuum): from 21 s (16 atoms, 64 k-points, 5 steps) to 3.8 min (48 atoms, 16 k-points, 5 steps) on 16 vCPUs, summing to 9.1 min.", "r²SCAN single point, 8 runs: from 15 s (16 atoms, 144 k-points, cell with vacuum) to 97 s (48 atoms, 36 k-points, cell with vacuum) on 16 vCPUs (AMD EPYC), summing to 6.7 min.", "r²SCAN single point, 3 runs (8 atoms): from 30 s (1,008 k-points) to 3.0 min (1,080 k-points) on 4 vCPUs (AMD EPYC), summing to 5.7 min.", "Together these used 5.7 vCPU-hours.", "These runs were for 6 cuts of its faces together."]}}